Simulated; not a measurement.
{"formula": "Ag2CrO5", "space_group": "C2/c", "property": "refractive index and optical absorption", "method": {"name": "r²SCAN by independent particles, moved to HSE06's gap, without excitons, local fields, phonons or spin–orbit coupling", "program": "dft", "known_error": "We have no test on magnets, and in our tests on 54 other crystals with direct gaps over 1.2 eV, it missed the refractive index measured below the gap by 3% on average."}, "notes": ["The onsets share the error of HSE06's gap. We have no test on such magnets, and in our tests on 44 magnetic insulators of 3d metals HSE06 missed the measured gap by 0.7 eV on average.", "Coordinates of k are in the reciprocal axes of the conventional cell.", "The remaining notes are on the crystal's structure and ground state.", "Where the moments lie on non-metals, the gap in r²SCAN can be far narrower than a hybrid functional's.", "r²SCAN can choose the wrong magnetic order, or give one to a crystal that really has none."], "caution": "Some of these results are doubtful; see the notes after them.", "structure": {"cell": {"a": 13.859, "b": 7.403, "c": 10.122, "beta": 120.09}, "sites": [["Ag", "8f", 0.0359, 0.2225, 0.4854], ["Ag", "8f", 0.1374, 0.0742, 0.8319], ["Cr", "8f", 0.17, 0.4455, 0.3025], ["O", "8f", 0.009, 0.0521, 0.8808], ["O", "8f", 0.0713, 0.4529, 0.6514], ["O", "8f", 0.1181, 0.274, 0.35], ["O", "8f", 0.226, 0.411, 0.9456], ["O", "8f", 0.2328, 0.1357, 0.7307]], "relaxed_in": "r²SCAN", "starting_structure": "a calculated one from the Alexandria database"}, "values": {"refractive_index_at_long_wavelengths": 3.72, "electronic_permittivity": 13.8, "refractive_index_at_589_nm": 2.67, "refractive_index_at_589_nm_by_polarisation": {"nearly perpendicular to the bc plane": 2.64, "along b": 2.68, "at 6° from c": 2.8}, "birefringence_at_long_wavelengths": 1.695, "birefringence_at_589_nm": 0.157, "abbe_number": null, "onset_of_direct_absorption_at_1_per_μm_eV": 0.85, "onset_above_band_gap_eV": 0.05, "onset_of_direct_absorption_at_10_per_μm_eV": 0.85, "direct_absorption_at_589_nm_per_μm": 23, "efficiency_of_an_ideal_solar_cell_0.5_μm_thick_by_direct_absorption_percent": 24.8}, "ground_state": {"method": "r²SCAN", "program": "dft", "energy_above_hull_meV_per_atom": 82, "magnetic_order": "antiferromagnetic"}, "notes_on_the_results": {"notes": ["Every transition is moved up by 0.69 eV, which makes the least direct gap 0.85 eV, as in HSE06. The band gap in HSE06 is 0.80 eV, and without phonons nothing is absorbed between the two.", "The transition across r²SCAN's least direct gap, at a point near k = (0.23, 0.41, −0.5), is weak: its Kane energy 2|p|²/m is 0.05 eV, as a mean over polarisations. No transition at that point up to 3.0 eV higher has a mean Kane energy of 1 eV. But absorption is strong just above that gap, so the transition across the least direct gap doesn't describe the edge.", "The polarisations' onsets lie close together: their spread, from where one reaches 1 per μm to where all do, is 0.02 eV.", "Up to 8 eV, the mean ε₂, smoothed by 0.1 eV, has peaks of 21 at 1.0 eV, 6.6 at 2.6 eV, 5.8 at 4.2 eV and 5.4 at 6.2 eV.", "Light of 589 nm lies above the direct gap, so the index there is the real part of a complex one, which we haven't tested and which can change fast with the wavelength. The mean index doesn't rise from 656 nm to 486, where it is 2.69 and 2.60, so it has no Abbe number.", "Sunlight (AM1.5G) offers 54.5 mA/cm² above the band gap of 0.80 eV, of which a film 500 nm thick on a mirror, with no reflection at its front, absorbs 52.3 by direct transitions. With only the radiative loss of a perfect absorber with that gap, a film's efficiency would be 24.8%. That is as uncertain as the absorption near the edge.", "The shift exceeds the gap that it corrects, so the strength of the absorption near the edge is uncertain. Where that absorption is strong, the index is uncertain too, even at long wavelengths. In a magnet one shift for all transitions is crude, and those within an ion's own shell, which colour many such crystals, are missing."]}, "run_times": {"this_property": ["HSE06 single point with band energies, 4 runs (32 atoms, 18 k-points, spin-polarised): from 74 s (bands at 7 k-points) to 2.4 min (bands at 15 k-points) on 16 vCPUs (AMD EPYC), summing to 7.3 min.", "PBEsol+U single point, 2 runs (32 atoms, 9 k-points, spin-polarised): 34 to 37 s each on 4 vCPUs (Intel Xeon).", "PBEsol+U search for the lowest filling of the orbitals (32 atoms, 9 k-points, spin-polarised, light settings): 6.5 min on 4 vCPUs (Intel Xeon).", "r²SCAN single point with independent-particle optics (32 atoms, 100 k-points, 280 bands, k·p interpolation between the k-points, spin-polarised): 3.9 min on 16 vCPUs (Intel Xeon).", "r²SCAN single point with independent-particle optics (32 atoms, 100 k-points, 1 k-point for the optics, 57 empty bands, spin-polarised): 2.8 min on 16 vCPUs (Intel Xeon).", "Together these used 4.2 vCPU-hours."]}}